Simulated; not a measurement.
{"formula": "InGaN2", "space_group": "Pmc2_1", "property": "point defect", "of": {"defect": "Sn on In's site"}, "method": {"name": "HSE06 supercell at one k-point, with the atoms held where r²SCAN left them after a search in PBEsol, and corrected for its size", "program": "VASP 6.6.1, with our DFT code for the band gap and the permittivities, and pydefect 0.10.1 for the correction", "known_error": "Twenty donors' levels were 0.13 eV from measured ones on average, but the eight deeper than 0.1 eV were 0.3 off and the worst 1.2."}, "notes": ["Charges from +1 to −1 were calculated, in a supercell of 64 atoms whose images lie 10.4 Å apart. There, at one mean-value k-point, away from Γ, VASP relaxed eight defect structures with PBEsol, and then, with r²SCAN, the best at each charge that the defect held. A relaxation stops, often at its first step in the second functional, once it is predicted to gain under 4 meV more in the first or 8 meV in the second, and that gain is counted. One that runs out of steps may have up to 50 meV left. The size correction (after Kumagai and Oba) uses a static permittivity of 11.2 to 12.4 by axis.", "A DX centre isn't ruled out, since the search has missed that deep state of charge −1 in other such donors. Only the nearest neighbours are listed, so longer bonds may be left out.", "A shallow level's depth isn't the hybrid's own, since the model takes its mass and permittivity from the study in r²SCAN."], "caution": "Some of these results are doubtful; see the notes after them.", "values": {"host_band_gap_eV": 1.59, "stable_charges": [1, 0], "transition_levels": [{"charges": "+1/0", "above_valence_band_eV": 1.57, "below_conduction_band_eV": 0.01, "kind": "shallow donor"}]}, "structure": {"cell": {"a": 3.344, "b": 5.855, "c": 5.452}, "sites": [["In", "2a", 0, 0.1736, 0], ["Ga", "2b", 0.5, 0.3394, 0.499], ["N", "2a", 0, 0.1838, 0.6014], ["N", "2b", 0.5, 0.3573, 0.1423]], "relaxed_in": "r²SCAN", "starting_structure": "an ordered model of a disordered alloy, made by putting other elements into a structure from the Materials Project or the Crystallography Open Database and relaxing it with the learned potential PET-OMat"}, "ground_state": {"method": "r²SCAN", "program": "our DFT code", "energy_above_hull_meV_per_atom": 33, "magnetic_order": "none"}, "notes_on_the_results": {"notes": ["VASP then ran HSE06 on two of the defect's structures and on the perfect cell, with the atoms held. Those are the states that were stable in r²SCAN or might become so, and the hybrid hasn't tested any other charge. The valence-band top is the perfect cell's highest level, moved by r²SCAN's step from its k-point to the true top, and the gap of 1.6 eV is HSE06's by our DFT code.", "As the Fermi level rises through the gap, the defect's charge goes from +1 to 0. (+1/0) is shallow: no deeper state of its electron was found, and a hydrogen-like model with a calculated band mass of 0.12 free-electron masses binds it by roughly 0.012 eV. No negative state was found to be stable in the gap.", "Counting from the valence-band top, the study from r²SCAN's energies, in the same gap, has (+1/0) shallow, about 0.012 eV from the conduction-band bottom by a hydrogen-like model.", "At a charge of +1, it has 4 N at 2.07 to 2.10 Å, where In had 4 N at 2.13 to 2.17 Å.", "In HSE06 some of the charge is in a band at a charge of 0, so that state is left out.", "These further numbers aren't settled. A state at a charge of 0 isn't counted, since some of the charge is in a band. If it is counted, then by HSE06's own states, at +1 and 0, (+1/0) lies 0.83 eV inside the conduction band. The energy of so spread an electron depends on the cell. At its one k-point, the perfect crystal's lowest empty level lies 1.21 eV above the conduction-band bottom, and the electron gains up to 0.15 eV by exchange with itself.", "The remaining notes are on the crystal's structure and ground state.", "At its size, the gap in r²SCAN is typically 20 to 40% too narrow, by our tests, and can be under half the real one."]}, "run_times": {"this_property": ["Our DFT code, r²SCAN single point (8 atoms, 90 k-points): 5 s on 4 vCPUs (AMD EPYC).", "Our DFT code, HSE06 single point (8 atoms, 160 k-points): 19 s on 16 vCPUs (AMD EPYC).", "Our DFT code, r²SCAN single point with band energies (8 atoms, 250 k-points, bands at 4 k-points): 8 s on 4 vCPUs (AMD EPYC).", "Our DFT code, r²SCAN DFPT Γ-point phonons, permittivity and Born charges with their ground state (8 atoms, 224 k-points, further k-points of its own for the field's response): 33 s on 16 vCPUs (AMD EPYC).", "pydefect, finite-size charge corrections, 8 runs: 2 to 3 s each on 4 vCPUs (AMD EPYC), summing to 23 s.", "Its runs, timed or not, include those on the perfect crystal, and the semilocal search for the defect's structures."]}}